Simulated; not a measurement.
{"formula": "Cd2GeSiAs4", "space_group": "I-4", "property": "surface energy and band edges", "of": {"face": "(1 1 0)", "terminations": ["As, with CdSi at 0.12 Å beneath it as cut", "As, with CdGe at 0.17 Å beneath it as cut"]}, "method": {"name": "r²SCAN+rVV10 on a slab, with HSE06 for the band edges that are marked so", "program": "dft", "known_error": "In our tests on ten faces, ionisation energies were on average 0.4 eV off in HSE06 and 0.8 in r²SCAN, and up to 1.1 and 1.7 too low (MgO), and seven faces' affinities 0.3 and 0.4 eV off on average, and up to 0.9 and 1.2; the surface energy is untested."}, "notes": ["The cut breaks 4.3 Cd–As (2.63 to 2.64 Å), 2.2 Ge–As (2.44 Å) and 2.2 Si–As (2.36 Å) bonds per nm², for the two new faces together.", "The slab's two sides differ, so its energy and stress are their means, and any pair of numbers is in the order of the terminations.", "The slab is bare and stoichiometric. A learned potential (PET-OMat) chose its cut and starting positions, from which r²SCAN+rVV10 relaxed it, with its middle held. A reconstruction may have been missed."], "caution": "The crystal's structure or ground state is in some doubt; see the notes after the results.", "structure": {"cell": {"a": 5.927, "c": 11.061}, "sites": [["Cd", "2a", 0, 0, 0], ["Cd", "2c", 0, 0.5, 0.25], ["Ge", "2b", 0, 0, 0.5], ["Si", "2d", 0, 0.5, 0.75], ["As", "8g", 0.2158, 0.2557, 0.6278]], "relaxed_in": "r²SCAN+rVV10", "starting_structure": "a calculated one from the Open Quantum Materials Database", "slab": {"atoms": 40, "thickness_A": 21.0, "surface_cell": {"a": 6.94, "b": 6.94, "gamma": 105.7}}}, "values": {"mean_surface_energy_J_per_m2": 0.74, "ionisation_energy_eV": [5.12, 5.07], "electron_affinity_eV": [4.47, 4.42], "ionisation_energy_hse06_eV": [5.25, 5.21], "electron_affinity_hse06_eV": [4.24, 4.19], "mean_tensile_surface_stress_averaged_over_directions_N_per_m": 0.9, "outer_atoms_move_out_from_slab_middle_A": [{"As": 0.39}, {"As": 0.36}]}, "ground_state": {"method": "r²SCAN+rVV10", "program": "dft", "energy_above_hull_meV_per_atom": 0, "magnetic_order": "none"}, "notes_on_the_results": {"notes": ["The remaining notes are on the crystal's structure and ground state.", "At its size, the gap in r²SCAN+rVV10 is typically 20 to 40% too narrow, by our tests, and can be under half the real one."]}, "run_times": {"this_property": ["The learned potential PET-OMat, first guess at the structure, which DFT may not use (8 atoms): 14 s on 4 vCPUs (AMD EPYC).", "The learned potential PET-OMat, screening and relaxations of candidate slabs, 4 runs (at most 128 atoms): from 63 s (1 face) to 5.9 min (14 faces) on 16 vCPUs (AMD EPYC), summing to 9.6 min.", "r²SCAN+rVV10 single point, 31 runs: from 19 s (16 atoms, 105 k-points) to 5.2 min (96 atoms, 25 k-points, cell with vacuum) on 16 vCPUs, summing to 44 min.", "r²SCAN+rVV10 single point, 3 runs (8 atoms): from 23 s (225 k-points) to 34 s (175 k-points) on 4 vCPUs (AMD EPYC), summing to 88 s.", "r²SCAN+rVV10 relaxation in a fixed cell, 6 runs (cell with vacuum): from 52 s (24 atoms, 16 k-points, 7 steps) to 2.5 min (64 atoms, 8 k-points, 7 steps) on 16 vCPUs (AMD EPYC), summing to 10 min.", "r²SCAN+rVV10 single point with band energies, 3 runs (cell with vacuum): from 1.7 min (40 atoms, 25 k-points, bands at 20 k-points) to 6.7 min (64 atoms, 15 k-points, bands at 22 k-points) on 16 vCPUs (AMD EPYC), summing to 13 min.", "r²SCAN+rVV10 single point with band energies, 2 runs (8 atoms, bands at 1 k-point): 11 s (75 k-points) and 12 s (5×5×5 k-mesh) on 4 vCPUs (AMD EPYC).", "HSE06 single point with band energies (8 atoms, 75 k-points, bands at 2 k-points): 38 s on 16 vCPUs (AMD EPYC).", "HSE06 single point (24 atoms, 9 k-points, cell with vacuum): 7.2 min on 16 vCPUs (AMD EPYC).", "HSE06 single point, 2 runs (48 atoms, 6 k-points, cell with vacuum): 26 to 28 min each on 32 vCPUs (AMD EPYC).", "Together these used 51 vCPU-hours.", "These runs were for 8 cuts of its faces together."]}}